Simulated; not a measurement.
{"formula": "Li4VCl6F", "space_group": "R3m", "property": "band gap", "method": {"name": "HSE06, without phonons or spin–orbit coupling", "program": "dft", "known_error": "In our tests on 44 magnetic insulators of 3d metals, HSE06 missed the measured gap, mostly an edge of absorption, by 0.7 eV on average, and was usually too wide."}, "notes": ["The least direct gap is taken within one spin.", "Excitations within a partly filled d shell can absorb light far below this gap.", "Coordinates of k are in the reciprocal axes of the conventional cell.", "The remaining notes are on the crystal's structure and ground state.", "r²SCAN+U can choose the wrong magnetic order, or give one to a crystal that really has none.", "With a U, an order of the d orbitals can distort a crystal far more than it really does."], "caution": "The crystal's structure or ground state is in some doubt; see the notes after the results.", "values": {"band_gap_eV": 2.94, "gap_type": "indirect", "valence_top_at": "zone-boundary point k = (0, 0.5, 1)", "conduction_bottom_at": "Γ", "least_direct_gap_eV": 3.11, "least_direct_gap_at": "zone-boundary point k = (0, 0.5, 1)", "sizes_of_the_largest_moments_within_atomic_spheres_μB": {"V": 1.76}}, "structure": {"cell": {"a": 7.162, "c": 17.442}, "sites": [["Li", "3a", 0, 0, 0], ["Li", "9b", 0.1424, 0.8576, 0.8571], ["V", "3a", 0, 0, 0.6416], ["Cl", "9b", 0.1581, 0.8419, 0.7214], ["Cl", "9b", 0.1748, 0.8252, 0.2304], ["F", "3a", 0, 0, 0.8926]], "relaxed_in": "r²SCAN+U (U = 1 eV on V)", "starting_structure": "a calculated one, made by putting other elements into a structure from the Materials Project or the Crystallography Open Database and relaxing it with the learned potential PET-OMat"}, "ground_state": {"method": "r²SCAN+U", "program": "dft", "energy_above_hull_meV_per_atom": 47, "band_gap_eV": 1.49, "magnetic_order": "ferromagnetic", "kind_of_order_is_decided_in_this_method": false}, "notes_on_the_results": {"notes": ["Both edges belong to the majority spin.", "The remaining notes are on the crystal's structure and ground state.", "The crystal's structure is within 0.1 Å of space group F-43m.", "The crystal's relaxation began in space group F-43m with 12 atoms in the primitive cell, and didn't keep that symmetry.", "The magnetic order is undecided, since the lowest states are too close to rank with confidence. The spins lie 7.1 Å or more apart and hardly couple, so they would be paramagnetic at all but the lowest temperatures.", "The gap depends on the order: in r²SCAN+U and on the same k-points, another state, with opposed spins and no net moment, has a gap that is 0.13 eV wider."]}, "run_times": {"this_property": ["HSE06 single point with band energies (12 atoms, 3×3×3 k-mesh, bands at 3 k-points, spin-polarised): 40 s on 16 vCPUs (Intel Xeon)."]}}